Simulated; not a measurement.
{"fragment": "Ti(C6H6)2", "formula": "TiC12H12", "covered_by": "Ti*, 32 in the cell, or 17.6 a nm²", "abbreviations": {"C6H6": "benzene, C6H6"}, "face": "C54-TiSi₂(111)", "about": "Part of a network of reactions for the thermal atomic layer deposition of TiSi2 on itself. The slab was cut from the crystal at rev-vdW-DF2's lattice (a = 4.805, b = 8.267, c = 8.541 Å), and is 6.9 Å thick, with its lowest 42% of atoms held and Si outermost. In rev-vdW-DF2 it had the lowest surface energy of 26 endings of 9 low-index faces that aren't polar, each in its smallest cell, at chemical potentials midway between those of the film's equilibria with its two neighbouring solids. In rev-vdW-DF2's tests of this slab with Cl, CO and an adatom, a finer k-mesh than the energies' moved an energy of adsorption by up to 0.01 eV (1.1%), a wider cell (where the site was the same) by 0.006 eV (0.5%), and more held layers by 0.04 eV (3.5%), where the percentages are of those energies' mean size. The film is taken to be this form of the crystal, though it may grow in another, or be amorphous.", "method": "Plane-wave PAW DFT in our DFT code. rev-vdW-DF2 made the structures and vibrations, from starts that learned potentials proposed, and r²SCAN+rVV10, optB88-vdW and RPBE are single points on those structures. optB88-vdW is close kin to rev-vdW-DF2, so their agreement shows little. RPBE has no dispersion, so it binds large fragments too weakly, to the slab and to each other. A star marks what is adsorbed. Energies are electronic, with no zero-point energy unless they say so. PET-MAD ran with D3 dispersion. The slab is Ti32Si64, with its lowest 40 atoms held, in a cell of 1.82 nm² by 27.5 Å, with a dipole correction. Its k-mesh is 2×2 shifted for structures and 2×2 shifted for energies, which are extrapolated from a Gaussian smearing of 0.2 eV. Each energy had a search for lower electronic states. rev-vdW-DF2's also tested for a magnet, and the other methods have spin only where it found one. In a bond or a structure the slab's atoms are marked (s) and the layer's (l), and z is from the slab's highest atom under the layer alone. Atoms count as bonded within 1.22 times the sum of their covalent radii plus 0.1 Å, and hollows of different stacking aren't told apart. Wavenumbers are with the slab held still, so by the reduced mass the stretch of a bond to one of its atoms is too low, by up to about half where that atom is much the lighter. The layer is held still too, so the stretch of a heavy atom's bond to one of its light atoms can be several times too low. The layer serves as the surface. Its atoms stay near their places in the lowest arrangement found in which all touch the slab, and none of the slab's moves by over about 1.8 Å. Each energy is taken against that layer alone. Whatever the equation names is added to the whole layer. Whether such a layer would form, or last at a process's temperature, isn't tested here.", "the_layer_alone_in_rev-vdW-DF2": {"copies_by_their_bonds": {"Ti to 3 Si and 1 Ti": 8, "Ti to 1 Si": 8, "Ti to 2 Si": 8, "Ti to 4 Si and 2 Ti": 8}, "contacts_of_bonding_length_between_copies": {"Ti–Ti": 104}, "it_rebuilds_the_face": "It moves atoms of the slab by up to about 0.9 Å."}, "known_errors": ["Against 9 binding energies of H, O and small molecules on Ru, Rh and Ir, derived from measurements, the mean absolute error was 0.33 eV (29% of the mean size) in rev-vdW-DF2, 0.49 (43%) in r²SCAN+rVV10, 0.33 (29%) in optB88-vdW and 0.29 (25%) in RPBE. In rev-vdW-DF2, all of them were too strong. RPBE's error is mostly that of NH₃ and two alkanes, which it binds too weakly or not at all. In rev-vdW-DF2, 7 differences between them of over 0.2 eV (0.61 on average) were 25% off, and 100% had the right sign. So rev-vdW-DF2 missed our pass mark (0.2 eV and 25%, with differences under 50% off and 85% right in sign). Trends between faces are barely tested. No measured case had a halogen, a precursor or a large ligand, or was on Mo or a compound.", "In all 26 whole reactions that were checked against tabulated enthalpies (of metal halides, carbonyls and RuO₄), all four methods put the way from the gaseous precursor to the film too far uphill, by a mean 1.6 to 1.9 eV a molecule (47% to 57% of the mean size). Their spread doesn't show this error, and how it's shared among the steps is unknown.", "That check is of clean faces. Among spectators only two values were checked, water's binding among O on Ru and CO's barrier to burning among O on Rh (with 0.44 of a layer, against the measured 0.5), and the mean absolute error was 0.18 eV (20% of the mean size) in rev-vdW-DF2, 0.33 (37%) in r²SCAN+rVV10, 0.18 (21%) in optB88-vdW and 0.27 (30%) in RPBE. These are too few for a pass.", "A lower arrangement may exist. A fragment that is no step's reactant has seldom had such a start.", "Of 161 random states and tops on covered faces, a search twice as long from another seed found one lower by over 0.1 eV for 29 (18%), by 1.12 eV at most, and only a higher one for 25. It found one for 1 of the 2 that had none.", "In 14 random cases with no spin in the narrower cells, VASP's r²SCAN+rVV10 gave the saddles' heights over their two ends within 0.008 eV of this program's on average (1.0% of their mean size), and 0.04 eV at worst."], "search": "The learned potential PET-MAD relaxed 112 starts, and then 96 changes to the lowest. The starts brought the free molecule down onto the layer, so a lower form may lie behind a barrier. Another learned potential relaxed the lowest again, with more starts. DFT relaxed 5 of the proposed structures. The given state is from one that was taken from the path of a step.", "reaction": "Ti(C6H6)2(g) → Ti(C6H6)2*", "its_energy_eV": {"clean": {"rev-vdW-DF2": -1.06, "r²SCAN+rVV10": -1.16, "optB88-vdW": -1.16, "RPBE": 0.24}}, "in_rev-vdW-DF2": {"bonded": "Ti to 3 Ti; C to 1 Ti (×4); H to 1 Ti (×5); C to 3 Ti (×3)", "bonded_on_the_clean_face": "Ti to 1 Si", "bonds_to_the_slab_Å": {"Ti1–Ti(l)": [3.02, 3.03, 3.08], "C2–Ti(l)": [2.27], "H3–Ti(l)": [2.13], "C8–Ti(l)": [2.17], "C10–Ti(l)": [2.23, 2.36, 2.44], "H11–Ti(l)": [2.11], "C12–Ti(l)": [2.24, 2.29, 2.66], "H13–Ti(l)": [2.02], "C16–Ti(l)": [2.16], "H17–Ti(l)": [2.01], "C18–Ti(l)": [2.38, 2.41, 2.47], "C20–Ti(l)": [2.09], "H21–Ti(l)": [2.02]}, "own_bonds_Å": {"Ti1–C2": 2.36, "Ti1–C4": 2.28, "C2–C4": 1.44, "Ti1–C6": 2.27, "C4–C6": 1.4, "Ti1–C8": 2.36, "C6–C8": 1.45, "C8–C10": 1.53, "C10–H11": 1.19, "C2–C12": 1.52, "C10–C12": 1.51, "C12–H13": 1.14, "Ti1–C14": 2.33, "Ti1–C16": 2.3, "C14–C16": 1.43, "C16–C18": 1.52, "C18–H19": 1.15, "Ti1–C20": 2.31, "C18–C20": 1.53, "Ti1–C22": 2.31, "C20–C22": 1.44, "Ti1–C24": 2.39, "C14–C24": 1.4, "C22–C24": 1.4}, "bader_charge_e": "not given, as its basins were doubtful", "work_function_eV": {"the_layer_alone": 3.52, "with_it": 3.27}, "moment_of_the_cell_μB": {"the_layer_alone": 6.02, "with_it": 4.4}, "wavenumbers_cm-1": "78 105 149 159 189 213 215 252 267 298 305 315 329 353 390 407 416 430 457 523 528 549 549 578 588 726 737 747 756 769 787 788 810 819 834 845 877 893 906 919 943 953 1005 1028 1052 1063 1084 1112 1131 1140 1162 1176 1186 1285 1292 1316 1349 1354 1360 1409 1451 1460 1484 1983 2378 2446 2549 2563 2678 2742 3061 3067 3074 3093 3096"}, "doubts": ["Some of these results are doubtful; see the notes after them."], "notes_on_the_results": {"doubts": ["Ti(C6H6)2* moves an atom of the slab or the layer by 1.52 Å, so it doesn't simply lie on the face as that was cut.", "On PET-MAD 36 of 112 starts of Ti(C6H6)2* broke up, so it may split as it lands. Its state is only the lowest that stayed whole.", "The layer alone has a moment in r²SCAN+rVV10 that differs from rev-vdW-DF2's by over 2 μB, so that energy may include the slab's own magnetism."]}, "run_times": ["a search for a fragment's layers with the learned potential PET-MAD (139 atoms): 6,732 s on 16 vCPUs (AMD EPYC).", "anneals by molecular dynamics, and relaxations with a learned potential, and not DFT (128 atoms): 128 s on one shared H100.", "relaxations with a learned potential, and not DFT, 2 runs (128 to 153 atoms): 1 to 41 s each on one shared H100.", "rev-vdW-DF2 relaxation of a slab in our DFT code, 10 runs (128 to 153 atoms): 596 to 2,656 s each on 16 vCPUs (AMD EPYC, Intel Xeon).", "rev-vdW-DF2 single point on a slab in our DFT code, with a search for lower electronic states, 4 runs (128 to 153 atoms): 262 to 1,256 s each on 16 vCPUs (AMD EPYC).", "a search for a fragment's poses with the learned potential PET-MAD (153 atoms): 1,739 s on 16 vCPUs (Intel Xeon).", "r²SCAN+rVV10 single point on a slab in our DFT code, with a search for lower electronic states, 2 runs (128 to 153 atoms): 755 to 1,055 s each on 16 vCPUs (AMD EPYC).", "optB88-vdW single point on a slab in our DFT code, with a search for lower electronic states, 2 runs (128 to 153 atoms): 408 to 634 s each on 16 vCPUs (AMD EPYC).", "RPBE single point on a slab in our DFT code, with a search for lower electronic states, 2 runs (128 to 153 atoms): 278 to 344 s each on 16 vCPUs (AMD EPYC, Intel Xeon).", "rev-vdW-DF2 force constants of an adsorbate by finite differences in our DFT code, 5 runs (153 atoms): 1,655 to 1,899 s each on 16 vCPUs (AMD EPYC)."]}